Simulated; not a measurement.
{"formula": "Ba2Zn2Ge", "space_group": "C2/m", "property": "plasma frequency and Fermi velocity", "method": {"name": "r²SCAN", "program": "The DFT code and BoltzTraP2 26.3.1", "known_error": "In our tests on 28 metals, its plasma frequencies missed the measured ones by 13% in the median and were mostly too high, most of all in the magnets Fe and FeSn, at 1.7 and 2.6 times the measured."}, "notes": ["BoltzTraP2 interpolated the bands from 1412 irreducible k-points. The sums over the Fermi surface are at 300 K, without spin–orbit coupling. The plasma frequency is Drude's, unscreened. All electrons are taken to have one mean free path λ, which isn't calculated. Correlations that make electrons heavier are left out.", "These are the figures of the magnetic order that is given, and can change much with that order."], "caution": "The crystal's structure or ground state is in some doubt; see the notes after the results.", "values": {"plasma_frequency_eV": 1.99, "rms_fermi_velocity_1e5_m_per_s": 3.19, "resistivity_times_mean_free_path_1e-16_ohm_m2": 43.2, "lowest_plasma_frequency_eV": 1.36, "highest_plasma_frequency_eV": 2.38, "resistivity_times_mean_free_path_along_best_axis_1e-16_ohm_m2": 32.6, "resistivity_times_mean_free_path_along_worst_axis_1e-16_ohm_m2": 79.9, "spin_polarisation_of_current_percent": -20}, "structure": {"cell": {"a": 12.467, "b": 4.414, "c": 12.209, "beta": 112.71}, "sites": [["Ba", "4i", 0.0958, 0, 0.3957], ["Ba", "4i", 0.3029, 0, 0.869], ["Zn", "4i", 0.0343, 0, 0.9097], ["Zn", "4i", 0.3751, 0, 0.3623], ["Ge", "4i", 0.4317, 0, 0.1785]], "relaxed_in": "r²SCAN", "starting_structure": "a calculated one from the Alexandria database"}, "ground_state": {"method": "r²SCAN", "program": "dft", "energy_above_hull_meV_per_atom": 75, "magnetic_order": "ferromagnetic", "kind_of_order_is_decided_in_this_method": false}, "notes_on_the_results": {"notes": ["The plasma frequency is 2.38 eV along b, 2.08 at 4° from [10−1] and 1.36 at 3° from [101], with a root mean square of 1.99.", "The resistivity times λ is 32.6 × 10⁻¹⁶ Ω m² along b, 38.1 at 3° from [10−1] and 79.9 at 2° from [101], with a harmonic mean of 43.2.", "The mean plasma frequency is 1.26 eV for the majority spin and 1.54 eV for the minority spin, which add in squares. In these sums the two spins have 0.20 and 0.26 states per eV and atom, with root-mean-square velocities of 3.04 and 3.30 × 10⁵ m/s. With one relaxation time, the current's spin polarisation is 20%, in favour of the minority spin.", "The remaining notes are on the crystal's structure and ground state.", "The magnetic order is undecided, since a rougher run with opposed spins, which are slight within the atomic spheres, ended near or below parallel spins and wasn't followed up. DFT often gives a metal weak moments that the real one lacks, so this one's may not be real."]}, "run_times": {"this_property": ["r²SCAN single point with band energies, 8 runs (10 atoms, 288 k-points, spin-polarised): from 34 s (bands at 82 k-points) to 47 s (bands at 706 k-points) on 16 vCPUs (AMD EPYC), summing to 5.6 min.", "BoltzTraP2, band interpolation and Boltzmann transport, 4 runs (10 atoms): from 4 s (13 bands, 82 irreducible k-points) to 10 s (13 bands, 1,412 irreducible k-points) on 4 vCPUs, summing to 22 s.", "Together these used 91 vCPU-minutes."]}}